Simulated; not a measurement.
{"film": "amorphous In–Ga oxide (In:Ga = 1:1)", "defect": "one H in an oxygen vacancy", "series": "Single H atoms in oxygen vacancies in amorphous In–Ga oxide (In:Ga = 1:1), from site to site", "method": "Plane-wave PAW DFT in our DFT code, at the one k-point (¼, ¼, ¼) and at the film's own fixed lattice. r²SCAN found the structures, with the middle of a smooth cutoff at 330 eV in the searches and then at 540 eV. HSE06, DD-PBE0 and HISS are single points at those structures, at 510 eV. DD-PBE0 has 1/ε∞ = 0.275 of exact exchange, by the film's calculated ε∞, and HISS is a double range-separated hybrid. An even number of electrons was relaxed without spin, and then tested for a lower magnetic state in r²SCAN, but in the hybrids only at saddles with a narrow gap. \"HSE06, relaxed\" is no single point, but has each structure converged again in HSE06. At each charge DFT relaxed starting structures about the site, and for a full shell that stayed there a learned potential proposed more. The lowest form at the site was taken, which needn't be the lowest in the cell. Where hops were searched, it then settled, step by step, into any lower minimum that it reaches with its electrons kept, either over less than 0.2 eV or, if that minimum is no hop away, by a way no higher than its lowest hop. Values are for the settled form unless they say otherwise. Only forms with the H on metal were searched, and a hydroxyl beside trapped electrons may lie lower. Further electrons count as the defect's if a metal within 4.2 Å of the H has a good share of them, so their trap may be a new bond beside it. Some starts at −1 moved metals or an O by 1 to 3 Å to make room for one, and how fast such a form arises is unknown. The learned potential followed up only the first round of those starts, and only where that gave a new or lower form. A formation energy has the Fermi level at the conduction edge, counts O from ½O₂ and H from ½H₂ at rest, and has Kumagai and Oba's correction for a charge's images. A level (q/q′) is the Fermi level at which those charges tie. Levels are counted from the same method's conduction edge in the perfect cell, with its atoms at rest, so a negative one is in the gap and a positive one in the band. That edge is at Γ, from a 2×2×2 mesh. Electrons that spread over more than a quarter of the atoms are the band's, and give no value. Atoms' shares and charges, lengths and harmonic wavenumbers are r²SCAN's. A free energy adds the ideal gas and three modes for each atom that comes or goes, and no other change in the film's vibrations or edges. To see whether the glass itself had relaxed, each full shell's form was undone, with any missing O put back in the best of up to 25 holes. A form one hop away wasn't, and may include such a gain. It's the end of one of the lowest few hops, and others may end lower. In, Ga and Zn count as bonded to O within 2.65, 2.35 and 2.5 Å, and to H within 2.45, 2.2 and 2.25. A bond to O is broken or made if it passes that by 0.15 Å on both sides. Coordinates are in Å from the O, the vacant site, the H or the middle of two H.", "film's_making": "The film is modelled by 8 cubic, periodic and stoichiometric cells of 180 atoms, with no surface and no hydrogen of their own. A learned potential cooled each from a melt, at 10 K/ps from 1,900 to 700 K, at no pressure. r²SCAN relaxed the cells to zero pressure, though a cube keeps a shear stress of about 1 GPa, and aged them: it put a vacancy (neutral, and +2) or a proton at each O, or a hydride beside each metal atom, relaxed, undid that and relaxed again, and kept any form that was over 0.04 eV lower with no O–O or metal–metal bond. A wider search can still find lower ones. A sputtered or ALD film isn't made so, and its structure may differ.", "known_errors": "At 34 sites r²SCAN's search was repeated with twice the effort and another seed. Of their 60 forms, 49 kept their energy within 0.05 eV. Seven came out lower, by up to 0.4 eV (about 30% of r²SCAN's gap), and four higher, by up to 0.75. Forms in five compositions were relaxed again in cells eight times as large, in r²SCAN at the lower cutoff and with no new search. Some bare vacancies then gave their electrons to the band, and fell by 0.4 to 1.5 eV (30% of r²SCAN's gap or more), so the small cell can hold forms that a film wouldn't. They were all three neutral ones whose filled level lay within 0.3 eV of the conduction edge, three of 13 from there to 0.7, and seven of nine at +1 within 0.6, but none of 13 deeper forms. With electrons kept at the defect, 39 levels moved by 0.05 eV (root mean square; 4% of that gap), and 81 formation energies by 0.06, but 20 others, in which more than five atoms move over 0.5 Å, by 0.18 (15%). At the same structures, 16 r²SCAN levels differed in VASP by 0.04 eV, and 40 formation energies by 0.07 (root mean squares; 3 and 5% of the gap). From each method's conduction edge, 29 levels lay on average 0.57 eV higher in r²SCAN than in the RPA with G₀W₀'s edge, and 0.40 higher in HSE06 (19 and 14% of G₀W₀'s gap). DD-PBE0's and HISS's differed from the RPA's by 2 and 5% of it (root mean squares), though their gaps are 17% wider. Those tests were made before starts that rearrange the film were added at −1. With about twice the starts, that form's energy then stayed within 0.05 eV at 11 of 16 sites, fell at two, by up to 0.7 eV (about half of r²SCAN's gap), and rose at three, by up to 0.5. In cells eight times as large, 20 forms with two electrons trapped beside one H were relaxed again too. Five of the nine whose filled level lay over r²SCAN's conduction edge or within 0.3 eV of it gave them to the band, but none of 11 deeper ones. With their electrons kept, their levels moved by 0.05 eV (root mean square; 3% of r²SCAN's gap). ", "lab_check": "We found no measured thermodynamic level or formation energy of this defect in an amorphous film, so those and their trends with composition are unchecked. In crystalline ZnO, r²SCAN makes H on an O site a shallow donor, as is observed. Five of hydrogen's harmonic wavenumbers in crystalline ZnO and In₂O₃ were 5.3% from measured ones in r²SCAN (root mean square, with the stretches' anharmonicity taken out), which just misses our bar of 5%. This defect's two were 8% low and 5% high. HSE06's gap of amorphous InGaZnO₄ is 21% under measured ones, and DD-PBE0's and HISS's are 8 to 9% over.", "cell": {"atoms": "In36 Ga36 O108", "side_Å": 13.26, "film's_density_g/cm³": 6.02}, "site": "cell 7, site 87 (InGa2), an O that was chosen at random, apart from its cell's others", "that_O_in_the_perfect_film": {"its_metals_(and_how_many_O_each_has)": "Ga at 1.82 Å (4 O), In at 2.03 Å (5 O), Ga at 2.11 Å (5 O)", "Bader_charge_e": -1.31, "electron's_potential_energy_over_the_mean_at_O_eV": 0.22, "atoms_within_3.5_Å_xyz": "O 0.00 0.00 0.00; Ga 1.59 -0.15 0.88; In -0.59 -1.26 -1.48; Ga -0.07 2.05 0.48; O 1.64 1.67 1.22; O -1.42 2.19 -0.80; O -1.06 1.61 2.14; O 1.29 -1.02 2.47; O 1.37 2.24 -1.43; O 3.11 -0.35 -0.21; Ga -2.03 0.01 2.41; O -1.36 -1.73 2.28; O -2.51 -0.65 -2.03; O 1.15 -2.10 -2.31; O -0.18 0.08 -3.33; O 1.18 -3.08 0.66; In -0.31 2.16 -2.68; O -3.31 0.07 1.09"}, "cell's_gap_eV": {"r²SCAN": 1.74, "HSE06": 2.77, "DD-PBE0": 3.71, "HISS": 3.72, "HSE06, relaxed": 2.83}, "calculated_static_permittivity_in_the_correction": 12.9, "charges": [{"charge": "+1", "starting_structures": "26", "hydrogen_is": "H on metal", "hydrogen": [{"nearest_O_Å": 2.801, "its_metals": "Ga at 1.65 Å (3 O), In at 1.89 Å (4 O)", "Bader_charge_e": -0.45}], "from_the_chosen_site_Å": 0.4, "film's_change": {"furthest_move": "O by 1.30 Å", "move_over_0.5_Å": "3 O and 2 Ga", "bonds_broken": "1 In–O and 1 Ga–O", "bonds_made": "1 In–O and 2 Ga–O"}, "atoms_within_3.5_Å_xyz": "H 0.00 0.00 0.00; Ga 1.30 0.32 0.96; In -0.69 -0.95 -1.48; O 1.18 2.07 1.47; O 1.05 -0.59 2.55; O 2.87 0.13 -0.07; O -1.35 2.56 -0.53; O 1.04 -2.69 0.81; O 1.05 -1.65 -2.35; O -1.56 -1.49 2.30; O -2.57 -0.20 -1.84; O -0.28 0.55 -3.14; Ga -0.26 3.09 0.90; O -1.29 -2.86 -0.80; O 1.41 2.71 -1.30; Ga 0.20 -2.30 2.49", "H's_wavenumbers_cm⁻¹": [1778, 777, 583], "formation_energy_eV": {"r²SCAN": 2.94, "HSE06": 2.96, "DD-PBE0": 3.36, "HISS": 3.48, "HSE06, relaxed": 2.98}, "of_which_the_images'_correction_in_r²SCAN_eV": 0.12, "a_lower_form_one_hop_away": {"hop": "from H on metal to a hydroxyl", "barrier_in_r²SCAN_eV": 1.22, "formation_energy_eV": {"r²SCAN": 2.56, "HSE06": 2.62, "DD-PBE0": 3.09, "HISS": 3.49, "HSE06, relaxed": 2.63}}, "to_add_for_a_free_energy_eV": {"for its H, against 0.05 bar of H₂": {"100 °C": 0.31}, "note": "Those two gases can't be in equilibrium together. In H₂, water sets a far lower potential for O, which wasn't calculated."}}, {"charge": "0", "starting_structures": "10, of which 8 gave electrons to the conduction band", "hydrogen_is": "H on metal", "hydrogen": [{"nearest_O_Å": 2.695, "its_metals": "In at 1.81 Å (4 O), Ga at 1.86 Å (3 O)", "Bader_charge_e": -0.4}], "trapped_electrons": {"of_the_highest_filled_level": "Ga with 3 O has 17% (and gains 0.38 e), Ga with 4 O has 15% (and gains 0.34 e)", "closest_of_those_metals": "Ga–Ga at 2.74 Å, against 2.78 in the perfect film"}, "from_the_chosen_site_Å": 0.34, "film's_change": {"furthest_move": "O by 2.13 Å", "move_over_0.5_Å": "6 O and 2 In", "bonds_broken": "5 In–O and 1 Ga–O", "bonds_made": "4 In–O and 1 Ga–O"}, "trapped_electrons'_Kohn–Sham_level_eV": {"r²SCAN": -0.28, "HSE06": -0.81, "DD-PBE0": -1.66, "HISS": -1.4, "HSE06, relaxed": -0.88}, "formation_energy_eV": {"r²SCAN": 4.5, "HSE06": 4.62, "DD-PBE0": 4.74, "HISS": 5.31, "HSE06, relaxed": 4.6}}, {"charge": "−1", "starting_structures": "110, of which 62 gave electrons to the conduction band, 3 trapped their charge elsewhere in the film and 3 went to another place or bonding", "hydrogen_is": "H on metal", "hydrogen": [{"nearest_O_Å": 2.68, "its_metals": "In at 1.72 Å (4 O), Ga at 2.10 Å (3 O)", "Bader_charge_e": -0.37}], "trapped_electrons": {"of_the_highest_filled_level": "Ga with 3 O has 18% (and gains 0.62 e), Ga with 3 O has 18% (and gains 0.60 e)", "closest_of_those_metals": "Ga–Ga at 2.44 Å, against 2.78 in the perfect film"}, "from_the_chosen_site_Å": 0.38, "film's_change": {"furthest_move": "O by 2.17 Å", "move_over_0.5_Å": "7 O, 2 In and 1 Ga", "bonds_broken": "5 In–O and 1 Ga–O", "bonds_made": "4 In–O and 1 Ga–O"}, "atoms_within_3.5_Å_xyz": "H 0.00 0.00 0.00; In -0.53 -0.92 -1.35; Ga 1.61 0.83 1.05; O 1.16 -0.49 2.37; Ga -0.04 2.59 0.71; O -1.47 -1.25 2.13; O -1.37 2.48 -0.62; O 2.93 0.09 -0.30; O 1.15 -2.73 0.66; Ga 0.25 -2.14 2.21; O 1.11 -1.72 -2.44; O -0.25 0.49 -3.15; O -2.55 -0.47 -1.88; O -1.13 -2.93 -0.94; Ga -2.15 0.49 2.43; O -1.16 2.09 2.27; O 1.42 2.66 -1.35", "H's_wavenumbers_cm⁻¹": [1786, 571, 501], "trapped_electrons'_Kohn–Sham_level_eV": {"r²SCAN": -0.56, "HSE06": -1.21, "DD-PBE0": -2.07, "HISS": -1.83, "HSE06, relaxed": -1.29}, "formation_energy_eV": {"r²SCAN": 4.44, "HSE06": 4.26, "DD-PBE0": 3.96, "HISS": 4.49, "HSE06, relaxed": 4.19}, "of_which_the_images'_correction_in_r²SCAN_eV": 0.1, "to_add_for_a_free_energy_eV": {"note": "Those two gases can't be in equilibrium together. In H₂, water sets a far lower potential for O, which wasn't calculated."}}], "level_(+1/−1)_from_the_conduction_edge_eV": {"r²SCAN": 0.75, "HSE06": 0.65, "DD-PBE0": 0.3, "HISS": 0.5, "HSE06, relaxed": 0.61}, "that_level_with_the_lower_forms_one_hop_away_eV": {"r²SCAN": 0.94, "HSE06": 0.82, "DD-PBE0": 0.43, "HISS": 0.5, "HSE06, relaxed": 0.78}, "stable_charge_at_the_conduction_edge,_before_any_hop": {"r²SCAN": "+1", "HSE06": "+1", "DD-PBE0": "+1", "HISS": "+1", "HSE06, relaxed": "+1"}, "those_methods_agree_on_it": true, "formation_energy_of_this_site's_vacancy_with_no_H,_before_any_settling_elsewhere,_by_charge_eV": {"+2": {"r²SCAN": 4.18, "HSE06": 4.47, "DD-PBE0": 5.33, "HISS": 5.63}, "0": {"r²SCAN": 2.97, "HSE06": 2.78, "DD-PBE0": 2.83, "HISS": 3.15, "HSE06, relaxed": 2.78}}, "energy_of_filling_it_from_H₂,_for_each_H,_with_electrons_at_the_conduction_edge_eV": {"from charge 0 to +1": {"r²SCAN": -0.03, "HSE06": 0.17, "DD-PBE0": 0.53, "HISS": 0.33, "HSE06, relaxed": 0.2}, "from charge +2 to +1": {"r²SCAN": -1.24, "HSE06": -1.51, "DD-PBE0": -1.97, "HISS": -2.15}}, "notes": ["At charge +1, the film doesn't go back once the defect is undone, but in r²SCAN stays 0.44 eV over where it began.", "At charge 0, in r²SCAN, the highest filled level lies over the conduction edge or within 0.6 eV of it, so in a larger cell the band may take its electrons.", "At charge 0, the program warns of unconfirmed_state in HSE06, DD-PBE0, HISS and relaxed HSE06.", "At charge −1, the film doesn't go back once the defect is undone, but in r²SCAN stays 0.55 eV over where it began."], "note_on_the_runs": "A run of rough relaxations has up to four, with the time of all and the steps of the longest.", "run_times": ["rough r²SCAN relaxations of a search, in our DFT code, 20 runs (180 atoms): 52 to 854 s each on 8 vCPUs (AMD EPYC).", "relaxations with a learned potential, and not DFT, 2 runs (180 atoms): 6 to 10 s each on one shared H100.", "rough r²SCAN relaxations of a search, in our DFT code, 63 runs (180 atoms): 87 to 4,562 s each on 4 vCPUs (AMD EPYC, AMD EPYC 9755, Intel Xeon).", "r²SCAN relaxation and single point, in our DFT code, 6 runs (180 atoms): 284 to 978 s each on 8 vCPUs (AMD EPYC, AMD EPYC 9755).", "single points in HSE06, DD-PBE0, HISS, with the search for lower states, in our DFT code, 3 runs (180 atoms): 51 to 220 s each on one H100.", "HSE06 relaxation and single point, in our DFT code, 3 runs (180 atoms): 27 to 74 s each on one H100.", "single points in HSE06, DD-PBE0, HISS, with the search for lower states, in our DFT code, 2 runs (180 atoms): 42 to 53 s each on one H200.", "HSE06 relaxation and single point, in our DFT code, 2 runs (180 atoms): 26 to 28 s each on one H200.", "r²SCAN force constants by finite differences, in our DFT code, 3 runs (180 atoms): 307 to 354 s each on 8 vCPUs (AMD EPYC, AMD EPYC 9755).", "the molecule O₂ in each method, in our DFT code (2 atoms): 256 s on 8 vCPUs (AMD EPYC).", "the molecule H₂ in each method, in our DFT code (2 atoms): 149 s on 8 vCPUs (AMD EPYC).", "r²SCAN relaxation and single point, in our DFT code (180 atoms): 15 s on one H200.", "single points in r²SCAN, HSE06, DD-PBE0, HISS, with the search for lower states, in our DFT code (180 atoms): 165 s on one H100.", "single points in HSE06, with the search for lower states, in our DFT code (180 atoms): 39 s on one H200."]}